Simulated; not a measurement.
{"formula": "Sc3Cu2Ga", "space_group": "P-3m1", "property": "electric field gradients and quadrupole couplings", "method": {"name": "r²SCAN", "program": "dft", "known_error": "In our tests on 74 crystals, 83 quadrupole couplings of various elements lay typically 10% from the measured ones, and within 25% four times in five, though small ones can be far off."}, "notes": ["The gradients are for atoms at rest. Vzz is the tensor's principal value of largest size. A coupling is the size of eQVzz/h, for the isotope's tabulated quadrupole moment Q (Stone, IAEA, INDC(NDS)-0833, 2021). A site's number counts its element's sites in the structure's order."], "caution": "Some of these results are doubtful; see the notes after them.", "values": {"sites": {"Sc1": {"Vzz_1e21_V_per_m2": 0.11, "asymmetry": 0.0, "isotope": "45Sc", "quadrupole_coupling_size_MHz": 0.603, "highest_NQR_line_MHz": 0.129}, "Sc2": {"Vzz_1e21_V_per_m2": 0.06, "asymmetry": 0.0, "isotope": "45Sc", "quadrupole_coupling_size_MHz": 0.305, "highest_NQR_line_MHz": 0.065}, "Sc3": {"Vzz_1e21_V_per_m2": -0.19, "asymmetry": 0.0, "isotope": "45Sc", "quadrupole_coupling_size_MHz": 1.02, "highest_NQR_line_MHz": 0.219}, "Cu1": {"Vzz_1e21_V_per_m2": 0.51, "asymmetry": 0.0, "Vzz_axis": "along c (towards a neighbouring Sc)", "isotope": "63Cu", "quadrupole_coupling_size_MHz": 2.72, "highest_NQR_line_MHz": 1.36}, "Cu2": {"Vzz_1e21_V_per_m2": -0.12, "asymmetry": 0.0, "Vzz_axis": "along c (towards a neighbouring Sc)", "isotope": "63Cu", "quadrupole_coupling_size_MHz": 0.657, "highest_NQR_line_MHz": 0.328}, "Cu3": {"Vzz_1e21_V_per_m2": 0.32, "asymmetry": 0.0, "Vzz_axis": "along c (towards a neighbouring Sc)", "isotope": "63Cu", "quadrupole_coupling_size_MHz": 1.68, "highest_NQR_line_MHz": 0.84}, "Ga": {"Vzz_1e21_V_per_m2": -0.49, "asymmetry": 0.0, "isotope": "69Ga", "quadrupole_coupling_size_MHz": 2.03, "highest_NQR_line_MHz": 1.02}}}, "structure": {"cell": {"a": 4.634, "c": 11.345}, "sites": [["Sc", "2c", 0, 0, 0.244], ["Sc", "2d", "1/3", "2/3", 0.0783], ["Sc", "2d", "1/3", "2/3", 0.5839], ["Cu", "1a", 0, 0, 0], ["Cu", "1b", 0, 0, 0.5], ["Cu", "2d", "1/3", "2/3", 0.8328], ["Ga", "2d", "1/3", "2/3", 0.3323]], "relaxed_in": "r²SCAN", "starting_structure": "a calculated one from the Alexandria database"}, "ground_state": {"method": "r²SCAN", "program": "dft", "energy_above_hull_meV_per_atom": 7, "magnetic_order": "none"}, "notes_on_the_results": {"notes": ["At Cu1, a coarser mesh of k-points changes the gradient by 7%.", "By Löwdin's projections, Cu1's d orbitals hold 9.68 electrons, and dxy + dx²−y² − (dxz + dyz)/2 − dz² is 0.00, with z along the axis of Vzz; Cu2's d orbitals hold 9.70 electrons, and dxy + dx²−y² − (dxz + dyz)/2 − dz² is 0.00, with z along the axis of Vzz; Cu3's d orbitals hold 9.69 electrons, and dxy + dx²−y² − (dxz + dyz)/2 − dz² is 0.00, with z along the axis of Vzz. These counts move charge from anions to cations, so they compare only between sites with like neighbours, and to about 0.03 electron. A positive imbalance makes Vzz more positive, but uneven p orbitals, which aren't counted, often outweigh it.", "At Sc1, Sc2, Sc3 and Ga, a coarser mesh of k-points may change the gradient by up to a quarter, or by 0.04 × 10²¹ V/m² where it is small."]}, "run_times": {"this_property": ["r²SCAN single point with electric field gradients (12 atoms, 1,125 k-points): 18 s on 16 vCPUs (AMD EPYC).", "r²SCAN single point with electric field gradients (12 atoms, 540 k-points): 38 s on 4 vCPUs (AMD EPYC).", "r²SCAN single point (12 atoms, 540 k-points): 40 s on 4 vCPUs (AMD EPYC).", "Together these used 10 vCPU-minutes."]}}